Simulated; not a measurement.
{"series": "Fe between the atoms in 4H-SiC, at each charge, as a scatterer of heat", "what_changes": "the charge", "about": "These values are gathered from the members' own records, and the series may have further members that aren't given here. A pair of members is compared in the methods that have both. The methods disagree on it if two put it in opposite orders, each by more than any stated margin, and it's otherwise too close to tell if one is within that margin. Signs are counted likewise. A percentage is null where the mean size is within the margin. Agreement between methods doesn't show that they're right.", "quantities": [{"quantity": "the thermal resistivity that 1e20 defects per cm³ add at 300 K, in m K/kW", "methods_and_checks": ["Each value is from VASP's force constants in that method, our T-matrix for one defect, and phono3py's Boltzmann equation, with our own sum over the three lowest branches. HSE06 and PBEsol take part of their force constants from r²SCAN, so the three aren't independent. Scattering by free carriers is left out, and for dopants that give them the measured added resistivity is typically four times r²SCAN's. For other impurities r²SCAN's is typically off by a factor of 1.6, either way. Both missed our pass mark of 1.5. Defects nearly always lower the conductivity, so the tally of signs says little here."], "members": [{"member": "a charge of +2", "r²SCAN": 2.47, "HSE06": 2.36, "PBEsol": 2.61}, {"member": "a charge of 0", "note": "It's rough in r²SCAN and PBEsol, for a reason that its own record gives.", "r²SCAN": 5.48, "HSE06": 4.85, "PBEsol": 5.23}, {"member": "a charge of −2", "r²SCAN": 3.07, "HSE06": 2.94, "PBEsol": 3.26}], "agreement": {"all methods": {"on_each_member's_sign": {"agree": 3, "disagree": 0}, "on_each_pair's_order": {"agree": 3, "disagree": 0}}, "HSE06 against r²SCAN": {"on_each_member's_sign": {"agree": 3, "disagree": 0}, "on_each_pair's_order": {"agree": 3, "disagree": 0}, "mean_difference": -0.29, "mean_absolute_difference_as_percent_of_the_mean_size": 7.9, "mean_absolute_difference_in_changes_between_members_as_percent_of_their_mean_size": 17.3}, "PBEsol against r²SCAN": {"on_each_member's_sign": {"agree": 3, "disagree": 0}, "on_each_pair's_order": {"agree": 3, "disagree": 0}, "mean_difference": 0.0267, "mean_absolute_difference_as_percent_of_the_mean_size": 5.3, "mean_absolute_difference_in_changes_between_members_as_percent_of_their_mean_size": 14.6}}}, {"quantity": "the fall in the conductivity, as a mean over directions, at 300 K with 1e20 defects per cm³, in per cent", "methods_and_checks": ["Each value is from VASP's force constants in that method, our T-matrix for one defect, and phono3py's Boltzmann equation, with our own sum over the three lowest branches. HSE06 and PBEsol take part of their force constants from r²SCAN, so the three aren't independent. Scattering by free carriers is left out, and for dopants that give them the measured added resistivity is typically four times r²SCAN's. For other impurities r²SCAN's is typically off by a factor of 1.6, either way. Both missed our pass mark of 1.5. Defects nearly always lower the conductivity, so the tally of signs says little here."], "members": [{"member": "a charge of +2", "r²SCAN": 50.5, "HSE06": 51.7, "PBEsol": 52.0}, {"member": "a charge of 0", "note": "It's rough in r²SCAN and PBEsol, for a reason that its own record gives.", "r²SCAN": 69.3, "HSE06": 68.8, "PBEsol": 68.4}, {"member": "a charge of −2", "r²SCAN": 55.9, "HSE06": 57.1, "PBEsol": 57.5}], "agreement": {"margin": 1.0, "all methods": {"on_each_member's_sign": {"agree": 3, "disagree": 0}, "on_each_pair's_order": {"agree": 3, "disagree": 0}}, "HSE06 against r²SCAN": {"on_each_member's_sign": {"agree": 3, "disagree": 0}, "on_each_pair's_order": {"agree": 3, "disagree": 0}, "mean_difference": 0.633, "mean_absolute_difference_as_percent_of_the_mean_size": 1.7, "mean_absolute_difference_in_changes_between_members_as_percent_of_their_mean_size": 9.0}, "PBEsol against r²SCAN": {"on_each_member's_sign": {"agree": 3, "disagree": 0}, "on_each_pair's_order": {"agree": 3, "disagree": 0}, "mean_difference": 0.733, "mean_absolute_difference_as_percent_of_the_mean_size": 2.3, "mean_absolute_difference_in_changes_between_members_as_percent_of_their_mean_size": 13.3}}}]}